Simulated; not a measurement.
{"formula": "V4Ga5Al", "space_group": "P4/m", "property": "magnetic ground state among collinear orders", "method": {"name": "r²SCAN", "program": "dft", "known_error": "On metals of V to Ni other than oxides and halides in our tests, it told rightly whether a magnet has a net moment or is an antiferromagnet in 82 of 96, made strong magnets' net moments 14% too large on average, and gave moments to 13 of 22 that have no magnetic order. Its competing phases and elements may have used any of our builds. Put on one zero, their energies agreed within 0.13 meV per atom in nine of ten, but about one magnetic run in fifty ended in another state."}, "notes": ["The moments are spins alone, and a site's is that within a sphere whose radius is about 0.4 of its atom's shortest bond.", "A label such as Ga1 counts that element's sites, in the structure's order.", "Plain r²SCAN's moments in the antiferromagnetic metals that we tested were about right where the measured ones are large, but 1 to 2 μB too high where those are about 2 μB or less. Plain r²SCAN also gives moments, small or large, to many metals that have no magnetic order."], "caution": "Some of these results are doubtful; see the notes after them.", "structure": {"cell": {"a": 5.972, "c": 4.026}, "sites": [["V", "4j", 0.1993, 0.3771, 0], ["Ga", "1a", 0, 0, 0], ["Ga", "4k", 0.1063, 0.6834, 0.5], ["Al", "1d", 0.5, 0.5, 0.5]], "relaxed_in": "r²SCAN", "starting_structure": "a calculated one from the Open Quantum Materials Database"}, "values": {"magnetic_order": "antiferromagnetic", "kind_of_order_is_decided_in_this_method": true, "net_moment_μB_per_formula_unit": 0.0, "site_moments_μB": {"V": [1.09, -1.09], "Ga1": [0.06, -0.06]}, "list_of_orders": [{"order": "the ground state's order (spins opposed in all of the V–V pairs at 2.74 Å, all at 2.80 Å and none at 4.03 Å)", "energy_meV_per_magnetic_atom": -58}, {"order": "spins opposed in all of the V–V pairs at 2.74 Å, none at 2.80 Å and none at 4.03 Å", "energy_meV_per_magnetic_atom": -41}, {"order": "spins opposed in half of the V–V pairs at 2.74 Å, all at 2.80 Å and none at 4.03 Å (0.9 μB on V)", "energy_meV_per_magnetic_atom": -31}, {"order": "spins opposed in all of the V–V pairs at 2.74 Å, all at 2.80 Å and all at 4.03 Å", "energy_meV_per_magnetic_atom": -8.2}, {"order": "parallel spins (0.1 μB on V)", "energy_meV_per_magnetic_atom": 0}]}, "ground_state": {"method": "r²SCAN", "program": "dft", "energy_above_hull_meV_per_atom": 64}, "notes_on_the_results": {"notes": ["By their coarse meshes of k-points, the list's energies can be several meV off.", "Spins are opposed in all of the V–V pairs at 2.74 Å and in all at 2.80 Å. Only some starts reach its moments, and DFT often gives such a metal moments that the real one lacks, so this one's may not be real.", "This is the lowest state found from 23 collinear starts. The list's distances and energies, per V, are from rougher runs with fewer k-points, on one structure close to the final one. With the two compared states relaxed and with the full k-points, this state lies 49 meV per V below the state without moments."]}}